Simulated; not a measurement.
{"material": "amorphous Ga₃₇Mg₂₉In₂₈Sn₆ oxide", "nominal_atomic_percent": {"Ga": 15.51, "In": 11.74, "Mg": 12.16, "O": 58.07, "Sn": 2.52}, "how_its_cells_were_made": "The learned potential PET-MAD-S 1.6 cooled 6 melts of about 99 atoms (starting temperature 3100 to 3800 K) at 67 to 83 K/ps, with its pressure corrected to DFT's, to 45% of their starting temperature, and then to 300 K in a few ps. VASP, in r²SCAN+rVV10 without spin, then relaxed each glass's atoms and volume at 0 K. Springs kept the hot anions from pairing. So fast a quench leaves more disorder than a real glass has, and the composition may really crystallise or unmix.", "cell": "Number 5 of 6. One cell's values scatter about the glass's.", "atoms_in_the_cell": {"Ga": 16, "In": 12, "Mg": 12, "O": 58, "Sn": 2}, "structure": {"method": "A learned potential's quench, last relaxed in r²SCAN+rVV10 by our DFT code.", "cubic_cell_side_angstrom": 10.628, "positions_angstrom": {"Ga": [[9.72, 6.32, 0.18], [2.74, 7.52, 6.81], [4.19, 4.99, 1.44], [7.25, 3.27, 1.63], [7.47, 8.96, 8.23], [7.81, 1.22, 8.88], [4.78, 1.5, 8.52], [9.1, 3.42, 5.96], [7.44, 0.04, 1.28], [2.18, 9.22, 4.24], [10.54, 6.78, 4.58], [5.19, 3.5, 4.05], [1.47, 4.16, 0.28], [10.01, 1.48, 0.31], [4.86, 9.14, 10.33], [3.7, 4.27, 8.98]], "In": [[7.8, 8.75, 4.79], [1.75, 1.19, 1.98], [8.42, 4.01, 8.99], [0.81, 2.11, 8.21], [10.53, 9.01, 7.05], [0.71, 5.53, 7.59], [10.29, 8.99, 2.39], [3.14, 1.52, 6.07], [4.79, 10.27, 3.17], [2.52, 10.06, 9.1], [6.25, 4.11, 6.64], [2.16, 4.5, 4.32]], "Mg": [[4.58, 6.78, 4.22], [2.82, 6.95, 9.74], [4.69, 9.52, 6.2], [8.48, 6.51, 7.32], [6.74, 0.97, 5.98], [10.5, 0.81, 4.87], [2.54, 7.28, 1.99], [5.45, 7.08, 7.64], [7.48, 5.7, 4.21], [4.88, 1.9, 0.7], [6.33, 5.9, 10.05], [10.05, 9.35, 10.03]], "O": [[1.13, 2.3, 0.12], [0.52, 10.35, 8.66], [4.34, 0.26, 9.98], [1.06, 7.74, 3.4], [8.21, 5.02, 5.88], [3.4, 5.65, 3.06], [1.81, 4.23, 8.98], [3.47, 10.47, 4.86], [0.23, 10.57, 0.92], [9.07, 2.29, 1.64], [6.52, 1.48, 1.8], [6.21, 10.09, 4.73], [8.22, 9.36, 2.36], [9.53, 2.47, 4.48], [1.08, 1.46, 6.21], [3.75, 0.97, 2.03], [5.9, 9.39, 1.3], [6.38, 2.59, 5.05], [2.81, 1.45, 8.28], [10.16, 6.97, 6.36], [5.38, 3.72, 2.23], [10.62, 7.86, 0.61], [9.46, 9.88, 5.44], [1.57, 7.32, 8.31], [4.34, 5.99, 8.93], [10.43, 4.79, 1.0], [0.14, 5.01, 4.18], [3.61, 8.47, 3.21], [3.75, 8.88, 7.94], [1.65, 8.76, 5.93], [3.51, 3.01, 4.68], [6.91, 5.52, 8.17], [5.58, 5.14, 4.88], [6.4, 7.36, 3.66], [0.94, 10.47, 3.47], [7.57, 0.01, 7.55], [2.46, 5.73, 0.65], [7.13, 7.91, 6.69], [8.08, 4.45, 2.83], [6.26, 1.88, 9.58], [10.37, 3.72, 7.26], [9.47, 2.12, 9.28], [4.6, 3.31, 7.72], [9.15, 8.37, 8.55], [3.89, 3.59, 0.1], [5.32, 6.48, 1.05], [7.24, 4.19, 0.04], [1.28, 3.11, 2.72], [4.41, 7.53, 5.99], [8.96, 7.27, 3.78], [7.82, 2.7, 7.32], [5.0, 0.73, 6.89], [9.65, 5.69, 9.04], [6.13, 8.24, 9.3], [3.15, 8.56, 0.13], [8.4, 0.01, 10.35], [7.96, 6.87, 0.4], [2.17, 5.77, 6.05]], "Sn": [[9.95, 3.71, 2.83], [6.86, 7.64, 1.79]]}}, "density": {"method": "The volume that VASP's r²SCAN+rVV10 gave after the learned potential's quench.", "known_error": "It was 4% from the measured density (root mean square) in 45 oxide glasses and dense films.", "g_per_cm3": 5.46}, "thermal_conductivity": {"method": "Calculated by the harmonic theory of Allen and Feldman, in r²SCAN+rVV10 without spin, by our plane-wave PAW DFT code. That relaxed the cell's atoms again at its volume, to 0.003 eV/Å, and found its force constants by perturbation theory, at 500 eV and Γ. They were interpolated to 4×4×4 wavevectors, with the long-ranged forces of the Born charges. A mode's diffusivity sums its couplings to the others by the heat flux, and we gave that sum's delta function a Gaussian's standard deviation of 1.1 meV, which is four spacings of the lower half of the modes. The modes have Bose–Einstein statistics, and the structure is frozen at every temperature. Anharmonicity, the long free paths of sound waves, any electrons' heat and a film's interfaces are left out.", "known_error": "It usually reads low, and it failed its check on films. For about 55 bulk oxide glasses at room temperature, it gave a median 0.8 of the measured value, and 0.65 to 1.1 for eight in ten. About a quarter of those were measured as diffusivities, which we multiplied by our own heat capacities. For 19 oxide and nitride films the median was 0.8 too, but that range was 0.5 to 1.6, and it predicted the changes between one laboratory's films no better than assuming none. In–Zn and In–Ga–Zn oxides read 0.45 to 0.75, and no oxide of Hf or Zr could be checked. Other temperatures are nearly unchecked, and the cold values can be much lower still, as Si₃N₄'s was at 100 K.", "at_300_k_w_per_m_k": 0.877, "along_x_y_and_z_at_300_k_w_per_m_k": [0.897, 0.879, 0.854], "by_temperature_w_per_m_k": {"100 K": 0.46, "150 K": 0.626, "200 K": 0.741, "250 K": 0.821, "300 K": 0.877, "400 K": 0.944, "500 K": 0.981, "600 K": 1.0}}, "dielectric_response": {"method": "Perturbation theory in r²SCAN+rVV10 by our DFT code, on a shifted 2×2×2 mesh, with the ions' part from the harmonic modes at Γ. One soft mode can dominate that part in a cell.", "known_error": "These weren't themselves checked against measurements. In 356 oxide cells both constants were a median 2% above those of a method in VASP, whose static constant erred by about 25% against measured oxides. That one was 1.6 to 1.8 times too high for five of nine films with much La or Zr, and only 0.4 to 0.6 of the four highest measured constants, those of Nb₂O₅, SrTa₂O₆, LaLuO₃ and a bismuth borate.", "electronic_dielectric_constant": 3.77, "static_dielectric_constant": 14.2, "mean_born_charges_e": {"Ga": 2.88, "In": 3.18, "Mg": 2.09, "O": -2.02, "Sn": 3.92}}, "run_times": ["r²SCAN+rVV10 relaxation, perturbation theory with a field and Allen–Feldman sums in our DFT code (100 atoms): 599 s on 16 vCPUs (AMD EPYC)."]}